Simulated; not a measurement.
{"formula": "Pd14AuAl", "space_group": "Amm2", "property": "plasma frequency and Fermi velocity", "method": {"name": "r²SCAN", "program": "The DFT code and BoltzTraP2 26.3.1", "known_error": "In our tests on 28 metals, its plasma frequencies missed the measured ones by 13% in the median and were mostly too high, most of all in the magnets Fe and FeSn, at 1.7 and 2.6 times the measured."}, "notes": ["BoltzTraP2 interpolated the bands from 7168 irreducible k-points. The sums over the Fermi surface are at 300 K, without spin–orbit coupling. The plasma frequency is Drude's, unscreened. All electrons are taken to have one mean free path λ, which isn't calculated. Correlations that make electrons heavier are left out.", "These are the figures of the magnetic order that is given, and can change much with that order."], "caution": "The crystal's structure or ground state is in some doubt; see the notes after the results.", "structure": {"cell": {"a": 9.065, "b": 5.541, "c": 9.566}, "sites": [["Pd", "2a", 0, 0, 0], ["Pd", "2a", 0, 0, 0.4997], ["Pd", "4c", 0.2467, 0, 0.6661], ["Pd", "4c", 0.255, 0, 0.1687], ["Pd", "4d", 0, 0.2489, 0.2502], ["Pd", "4e", 0.5, 0.2479, 0.583], ["Pd", "8f", 0.2532, 0.2462, 0.4162], ["Au", "2b", 0.5, 0, 0.8317], ["Al", "2b", 0.5, 0, 0.3334]], "relaxed_in": "r²SCAN", "starting_structure": "a calculated one from the Alexandria database"}, "values": {"plasma_frequency_eV": 4.11, "rms_fermi_velocity_1e5_m_per_s": 2.91, "resistivity_times_mean_free_path_1e-16_ohm_m2": 10.6, "lowest_plasma_frequency_eV": 3.16, "highest_plasma_frequency_eV": 4.68, "resistivity_times_mean_free_path_along_best_axis_1e-16_ohm_m2": 8.39, "resistivity_times_mean_free_path_along_worst_axis_1e-16_ohm_m2": 16.0, "spin_polarisation_of_current_percent": 15}, "ground_state": {"method": "r²SCAN", "program": "dft", "energy_above_hull_meV_per_atom": 37, "magnetic_order": "ferromagnetic", "kind_of_order_is_decided_in_this_method": false}, "notes_on_the_results": {"notes": ["The plasma frequency is 4.68 eV along b, 4.33 along c and 3.16 along a, with a root mean square of 4.11.", "The resistivity times λ is 8.39 × 10⁻¹⁶ Ω m² along b, 9.85 along c and 16.0 along a, with a harmonic mean of 10.6.", "The mean plasma frequency is 3.11 eV for the majority spin and 2.68 eV for the minority spin, which add in squares. In these sums the two spins have 0.19 and 0.95 states per eV and atom, with root-mean-square velocities of 5.40 and 2.08 × 10⁵ m/s. With one relaxation time, the current's spin polarisation is 15%, in favour of the majority spin.", "The remaining notes are on the crystal's structure and ground state.", "The magnetic order is undecided, since the lowest states are too close to rank with confidence. DFT often gives a metal weak moments that the real one lacks, so this one's may not be real."]}, "run_times": {"this_property": ["r²SCAN single point with band energies, 56 runs (16 atoms, 960 k-points, spin-polarised): from 98 s (bands at 266 k-points) to 6.3 min (bands at 264 k-points) on 16 vCPUs, summing to 3.8 h.", "BoltzTraP2, band interpolation and Boltzmann transport, 5 runs (16 atoms, 44 bands): from 14 s (72 irreducible k-points) to 64 s (2,712 irreducible k-points) on 4 vCPUs (AMD EPYC), summing to 2.2 min.", "BoltzTraP2, band interpolation and Boltzmann transport (16 atoms, 44 bands, 7,168 irreducible k-points): 3.8 min on 32 vCPUs (AMD EPYC).", "Together these used 63 vCPU-hours."]}}